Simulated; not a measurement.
{"formula": "ZrVO4", "space_group": "I4_1/a", "property": "refractive index and optical absorption", "method": {"name": "r²SCAN+U by independent particles, moved to HSE06's gap, without excitons, local fields, phonons or spin–orbit coupling", "program": "dft", "known_error": "We have no test on magnets, and in our tests on 54 other crystals with direct gaps over 1.2 eV, it missed the refractive index measured below the gap by 3% on average."}, "notes": ["HSE06 can hold up moments and open a false gap in a compound that is really a metal, as many with one d electron or a mixed valence are.", "The onsets share the error of HSE06's gap. In our tests on seven magnetic oxides of Ti or V, HSE06's gap was 0.9 to 2.2 eV wider than the measured one.", "The remaining notes are on the crystal's structure and ground state.", "r²SCAN+U can choose the wrong magnetic order, or give one to a crystal that really has none.", "A U can give moments to a compound with one d electron that really has none, as it does the metal SrVO₃, and VO₂, whose ions really pair."], "caution": "Some of these results are doubtful; see the notes after them.", "values": {"refractive_index_at_long_wavelengths": 2.29, "electronic_permittivity": 5.24, "refractive_index_at_589_nm": 2.41, "refractive_index_at_589_nm_by_polarisation": {"across c": 2.42, "along c": 2.37}, "birefringence_at_long_wavelengths": 0.108, "birefringence_at_589_nm": 0.056, "abbe_number": null, "onset_of_direct_absorption_at_1_per_μm_eV": 2.3, "onset_above_band_gap_eV": 0.13, "onset_of_direct_absorption_at_10_per_μm_eV": 4.31, "direct_absorption_at_589_nm_per_μm": 0, "efficiency_of_an_ideal_solar_cell_0.5_μm_thick_by_direct_absorption_percent": 14.1}, "structure": {"origin_choice": 2, "cell": {"a": 4.93, "c": 10.532}, "sites": [["Zr", "4a", 0, 0.25, 0.125], ["V", "4b", 0, 0.25, 0.625], ["O", "16f", 0.1773, 0.0194, 0.2927]], "relaxed_in": "r²SCAN+U (U = 1 eV on V)", "starting_structure": "a calculated one from the Alexandria database"}, "ground_state": {"method": "r²SCAN+U", "program": "dft", "energy_above_hull_meV_per_atom": 29, "magnetic_order": "ferromagnetic", "kind_of_order_is_decided_in_this_method": false}, "notes_on_the_results": {"notes": ["Every transition is moved up by 1.53 eV, which makes the least direct gap 2.17 eV, as in HSE06. That is also its band gap.", "The transition across r²SCAN+U's least direct gap, at Γ, is forbidden or nearly so: its Kane energy 2|p|²/m is under 0.01 eV. The first transition at that point whose mean Kane energy is 1 eV or more lies 2.18 eV higher.", "Some polarisation reaches 1 per μm at 2.27 eV, and at 2.58 eV all of them do, a spread of 0.31 eV. By axis, it is first reached at 2.58 eV across c and 2.27 eV along c.", "Up to 9 eV, the mean ε₂, smoothed, has peaks of 0.94 at 2.8 eV, 2.6 at 5.1 eV and 8.8 at 8.0 eV.", "The mean index rises by 0.0953 from 656 to 486 nm, for an Abbe number of 14.8, which doesn't count, since the crystal absorbs at or near those wavelengths.", "Sunlight (AM1.5G) offers 11.2 mA/cm² above the band gap of 2.17 eV, of which a film 500 nm thick on a mirror, with no reflection at its front, absorbs 8.2. With only the radiative loss of a perfect absorber with that gap, a film's efficiency would be 14.1%. That is as uncertain as the absorption near the edge.", "The shift exceeds the gap that it corrects, so the strength of the absorption near the edge is uncertain. Where that absorption is strong, the index is uncertain too, even at long wavelengths. In a magnet one shift for all transitions is crude, and those within an ion's own shell, which colour many such crystals, are missing.", "The remaining notes are on the crystal's structure and ground state.", "Another structure of this formula, one from Alexandria in space group P2/c, lies 23 meV per atom below the crystal.", "The magnetic order is undecided, since the lowest states are too close to rank with confidence.", "The gap depends on the order: in r²SCAN+U and on the same k-points, another state, with opposed spins and no net moment, has a gap that is 0.26 eV wider."]}, "run_times": {"this_property": ["HSE06 single point with band energies (12 atoms, 75 k-points, bands at 2 k-points, spin-polarised): 30 s on 16 vCPUs (AMD EPYC).", "r²SCAN+U single point with independent-particle optics, 2 runs (12 atoms, 288 k-points, spin-polarised): 59 s (1 k-point for the optics, 36 empty bands) and 13 min (51 empty bands) on 4 vCPUs (AMD EPYC).", "Together these used 63 vCPU-minutes."]}}